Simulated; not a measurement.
{"formula": "Ba3MnN3", "space_group": "P6_3/m", "property": "altermagnetism and spin splitting", "method": {"name": "r²SCAN", "program": "dft", "known_error": "Its classing of a given order agreed with a second analysis for all 137 antiferromagnets in our tests, so it is as sure as the calculated order and structure."}, "notes": ["The remaining notes are on the crystal's structure and ground state.", "r²SCAN can give a metal moments that are too large, or that the real one lacks, and can choose the wrong order."], "caution": "The crystal's structure or ground state is in some doubt; see the notes after the results.", "structure": {"cell": {"a": 8.193, "c": 5.479}, "sites": [["Ba", "6h", 0.3625, 0.0833, 0.25], ["Mn", "2c", "1/3", "2/3", 0.25], ["N", "6h", 0.1332, 0.683, 0.25]], "relaxed_in": "r²SCAN", "starting_structure": "a calculated one from the Materials Project"}, "values": {"is_altermagnet": false}, "ground_state": {"method": "r²SCAN", "program": "dft", "energy_above_hull_meV_per_atom": 0, "magnetic_order": "antiferromagnetic"}, "notes_on_the_results": {"notes": ["In the calculated order, spins are opposed in 3/4 of the Mn–Mn pairs at 5.47 Å. The real crystal's pattern can be another.", "It isn't an altermagnet, since an inversion takes one spin's atoms to the other's, which makes the two spins' bands the same at every k-point. None of the orders that were searched is one.", "The remaining notes are on the crystal's structure and ground state.", "Without a U, r²SCAN may turn an insulating nitride with moments into a metal: in our tests HSE06 opened a gap of over 0.3 eV in 12 of 40 such metals."]}}